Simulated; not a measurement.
{"formula": "TmHI2", "space_group": "R3m", "property": "orbital make-up of the electronic states", "method": {"name": "r²SCAN+rVV10, with Löwdin's projections of the states", "program": "our DFT code", "known_error": "In our tests on 61 crystals, our DFT code and VASP agreed within 0.05 eV on a centre and 1 point on a share nine times in ten, but another choice of orbitals often changes a share by 10 to 60% of itself, and typically moves a centre by 0.1 eV, or by 0.3 for an early metal's d and 0.7 for a metal's p."}, "notes": ["Our DFT code projects the states on free atoms' orbitals, made orthogonal by Löwdin's method, and our own script averages over energy, so counts and shares are approximate.", "A shell's centre is the mean energy of the middle 80% of its filled states, over all its element's atoms, and its marks are the means around their 10% and 90% points. Its count includes its share of the bonds, so a formally empty shell has one too.", "Energies are from the valence-band top, and states are counted down to −12 eV, or −17 for Tm 5d and I 5p. A shell may have gaps between its marks, so its centre is a mean and needn't be a level. Weight in a distant band can pull a mark far out, and the centre too.", "The shares of the highest filled and the lowest empty state are means over any states that are degenerate with them. Those within 0.3 eV can differ, since a flatter band nearby can outweigh that state.", "The rest of the states lies in shells that aren't named, such as most elements' outer s, or in no orbital, as between the atoms. Most metals' empty p shells aren't projected on, so their neighbours' counts and shares take in part of that weight.", "The d shell of Tm is wide enough to take in part of the neighbours' states, so its weight in the filled states can be too high.", "These states are calculated without spin–orbit coupling, which would split I 5p.", "The remaining notes are on the crystal's structure and ground state.", "Tm is calculated as trivalent, with its 4f electrons held in the core, so their moment and levels are left out. Its PAW file is pslibrary's, regenerated with an added f projector that was set by agreement with VASP.", "Tm's empty 4f level may really lie below the conduction band, and narrow the gap.", "The gap in r²SCAN+rVV10 is usually too narrow, unless a real 4f level lies inside it.", "With spin–orbit coupling a gap in r²SCAN+rVV10 is usually too narrow, so it needn't be nearer the real one than the gap without.", "The ground state's values with spin–orbit coupling are our DFT code's without it, plus the changes that VASP finds in r²SCAN, since our DFT code can't add it with our PAW files that hold 4f electrons in the core."], "caution": "The crystal's structure or ground state is in some doubt; see the notes after the results.", "structure": {"cell": {"a": 3.92, "c": 23.048}, "sites": [["Tm", "3a", 0, 0, 0], ["H", "3a", 0, 0, 0.3333], ["I", "3a", 0, 0, 0.5763], ["I", "3a", 0, 0, 0.757]], "relaxed_in": "r²SCAN+rVV10", "starting_structure": "a calculated one from the Alexandria database"}, "values": {"filled_shells": {"Tm 5d": {"electrons_per_atom": 2.1, "centre_eV": null, "lower_mark_eV": null, "upper_mark_eV": -0.9}, "H 1s": {"electrons_per_atom": 1.2, "centre_eV": -2.85, "lower_mark_eV": -4.7, "upper_mark_eV": -0.8}, "I 5p": {"electrons_per_atom": 5.2, "centre_eV": -2.1, "lower_mark_eV": -3.9, "upper_mark_eV": -0.9}}, "shares_within_0.3_eV_of_the_valence_band_top_percent": {"I 5p": 61, "H 1s": 25, "Tm 5d": 13, "the rest": 1}, "shares_within_0.3_eV_of_the_conduction_band_bottom_percent": {"Tm 5d": 69, "I 5p": 17, "H 1s": 1, "the rest": 12}, "shares_of_the_highest_filled_state_percent": {"I 5p": 60, "H 1s": 30, "Tm 5d": 9, "the rest": 1}, "shares_of_the_lowest_empty_state_percent": {"Tm 5d": 68, "I 5p": 17, "H 1s": 1, "the rest": 15}}, "ground_state": {"method": "r²SCAN+rVV10", "program": "our DFT code", "energy_above_hull_meV_per_atom": 0, "magnetic_order_without_4f_moments": "none"}, "notes_on_the_results": {"notes": ["Part of Tm 5d lies far down, among the s bands, which pull its lower mark down to −9.1 eV, and can pull its centre too, which comes out at −2.68 eV, so neither is given as a value.", "The remaining notes are on the crystal's structure and ground state.", "The ground state's band edges weren't searched for again with spin–orbit coupling, so its gap with that may be too wide."]}, "run_times": {"this_property": ["Our DFT code, r²SCAN+rVV10 single point with density of states (4 atoms, 8×8×8 k-mesh, 17×17×17 k-mesh for the density of states): 23 s on 16 vCPUs (Intel Xeon)."]}}